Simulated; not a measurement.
{"formula": "BiScO3", "space_group": "C2/c", "property": "point defect", "of": {"defect": "Cl on O's site", "site": ["O", "8f", 0.1602, 0.4642, 0.3673]}, "method": {"name": "HSE06 supercell at one k-point, with the atoms held where r²SCAN left them after a search in PBEsol, and corrected for its size", "program": "VASP 6.6.1, with our DFT code for the band gap and the permittivities, and pydefect 0.10.1 for the correction", "known_error": "Twenty donors' levels were 0.13 eV from measured ones on average, but the eight deeper than 0.1 eV were 0.3 off and the worst 1.2."}, "notes": ["Only the nearest neighbours are listed, so longer bonds may be left out.", "In such a compound of Bi, HSE06's gap may be too wide as well as too narrow, and the levels' depths err with it.", "The remaining notes are on the crystal's structure and ground state.", "With spin–orbit coupling a gap in r²SCAN is usually too narrow, so it needn't be nearer the real one than the gap without."], "caution": "Some of these results are doubtful; see the notes after them.", "values": {"host_band_gap_eV": 3.89, "stable_charges": null, "transition_levels": [{"charges": "+1/-1", "above_valence_band_eV": null, "below_conduction_band_eV": null}]}, "structure": {"cell": {"a": 9.889, "b": 5.834, "c": 10.063, "beta": 108.47}, "sites": [["Bi", "8f", 0.1354, 0.1826, 0.6337], ["Sc", "4c", 0.25, 0.25, 0], ["Sc", "4e", 0, 0.2479, 0.25], ["O", "8f", 0.0809, 0.182, 0.082], ["O", "8f", 0.1474, 0.0317, 0.8344], ["O", "8f", 0.1602, 0.4642, 0.3673]], "relaxed_in": "r²SCAN", "starting_structure": "a calculated one from the Materials Project"}, "ground_state": {"method": "r²SCAN", "program": "our DFT code", "energy_above_hull_meV_per_atom": 25, "magnetic_order": "none"}, "notes_on_the_results": {"notes": ["Charges from +1 to −1 were calculated, in a supercell of 60 atoms whose images lie 9.9 Å apart. There, at one mean-value k-point, away from Γ, VASP relaxed eleven defect structures with PBEsol, and then, with r²SCAN, the best at each charge that the defect held. A relaxation stops, often at its first step in the second functional, once it is predicted to gain under 4 meV more in the first or 8 meV in the second, and that gain is counted. One that runs out of steps may have up to 50 meV left. The size correction (after Kumagai and Oba) uses a static permittivity of 22 to 55 by axis. Of three sites it is on the one that is lowest at a charge of +1, by 0.20 and 0.33 eV in PBEsol. Its other charges were started only there, and on another site its levels may differ. Of the six sites that O has, only three were calculated.", "VASP then ran HSE06 on four of the defect's structures and on the perfect cell, with the atoms held. Those are the states that were stable in r²SCAN or might become so, and the hybrid hasn't tested any other charge. The valence-band top is the perfect cell's highest level, moved by r²SCAN's step from its k-point to the true top, and the gap of 3.9 eV is HSE06's by our DFT code. These values leave out spin–orbit coupling, which narrows the ground state's gap by 0.28 eV.", "As the Fermi level rises through the gap, the defect's charge seems to go from +1 to −1. (+1/−1) isn't settled: at a charge of 0, the study in r²SCAN, with self-interaction taken out, traps its electron, and the hybrid binds it less than that study does, and by under 0.6 eV if at all, on a structure from that study. Whatever that state's energy, the charges +1 and −1 cross 3.69 eV above the valence-band top and 0.20 eV below the conduction-band bottom, so the donor level is at least that deep. The charge of −1 may not be stable at all, since the state at a charge of 0 may lie lower.", "Counting from the valence-band top, the study from r²SCAN's energies, in the same gap, has (+1/0) at 3.36 eV; (0/−1) unsettled at 3.82 eV. That study's energy at a charge of 0 isn't plain r²SCAN's, whose self-interaction tends to spread a carrier. The trapped electron's energy is taken from its orbital, as calculated in the same structure without that carrier.", "At a charge of +1, it has 2 Sc at 2.42 to 2.47 Å, 1 Bi at 2.92 Å and 1 O at 2.94 Å, where O had 2 Sc at 2.08 to 2.15 Å, 1 Bi at 2.20 Å and 1 O at 3.07 Å, and lies 0.3 Å off the site. At a charge of −1, it has 2 Sc at 2.42 to 2.47 Å, 3 O at 2.86 to 2.94 Å and 1 Bi at 2.90 Å, where O had 2 Sc at 2.08 to 2.15 Å, 1 Bi at 2.20 Å and 2 O at 2.96 to 3.07 Å (of which 1 Bi is now 3.22 Å away), and lies 0.6 Å off the site.", "With self-interaction taken out, the study in r²SCAN traps an electron 0.53 eV from the conduction-band bottom, at a charge of 0. Methods can differ by half an eV or more on such a carrier, even on one structure.", "These further numbers aren't settled. A state at a charge of 0 isn't counted, since a carrier is bound less than in r²SCAN with its self-interaction taken out. If it is counted, then by HSE06's own states, at +1, 0 and −1, the metastable (+1/0) lies 0.15 eV below the conduction-band bottom.", "The remaining notes are on the crystal's structure and ground state.", "The crystal's relaxation began in space group Cc with 20 atoms in the primitive cell, and ended within 0.03 Å of the higher symmetry of space group C2/c.", "Without spin–orbit coupling, a wide gap in r²SCAN of an oxide of Bi is typically within about 10% of the measured edge of absorption."]}, "run_times": {"this_property": ["Our DFT code, r²SCAN single point (20 atoms, 32 k-points): 11 s on 4 vCPUs (AMD EPYC).", "Our DFT code, r²SCAN single point (20 atoms, 192 k-points): 18 s on 16 vCPUs (AMD EPYC).", "Our DFT code, HSE06 single point with band energies (20 atoms, 24 k-points, bands at 1 k-point): 76 s on 16 vCPUs (AMD EPYC).", "Our DFT code, r²SCAN single point with band energies (20 atoms, 64 k-points, bands at 4 k-points): 17 s on 4 vCPUs (AMD EPYC).", "Our DFT code, r²SCAN DFPT Γ-point phonons, permittivity and Born charges with their ground state (20 atoms, 32 k-points, further k-points of its own for the field's response): 2.5 min on 4 vCPUs (AMD EPYC 9R45).", "Our DFT code, r²SCAN DFPT Γ-point phonons with their ground state (20 atoms, 147 k-points): 7 s on one H100 GPU.", "pydefect, finite-size charge corrections, 16 runs: 2 to 3 s each on 4 vCPUs, summing to 43 s.", "Its runs, timed or not, include those on the perfect crystal, and the semilocal search for the defect's structures."]}}